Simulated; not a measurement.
{"material": "amorphous Ta₂O₅", "defect": "V in place of Ta", "method": "These results are calculated by density functional theory, in the hybrid HSE06 unless a key names another functional. The film is modelled by 6 periodic cells, with no surface, which were chosen from 8 for a low energy and a wide gap. First the learned potential PET-MAD-S 1.6 quenched them from the melt at about 70 K/ps, with springs to keep hot anions from pairing. r²SCAN then aged each by keeping whichever of over 100 local disturbances lowered it, and r²SCAN+rVV10 relaxed it to zero stress. Plain r²SCAN then relaxed its atoms once more. Each site is a random Ta atom of a cell. The film only relaxes about the defect, and isn't melted or annealed with it, so an impurity that was there during growth may be bonded otherwise. Our plane-wave PAW DFT code relaxed each charge at fixed volume and spin, first in r²SCAN (500 eV) from distorted starts and from the neighbouring charges' structures, and then in HSE06 (450 eV) from the best of those, at Γ. Spin–orbit coupling and zero-point motion are left out. Charged cells have Kumagai and Oba's correction, and vertical levels that of Gake et al., both in our own code, with the film's dielectric constants from perturbation theory in r²SCAN, at Γ in one to three of its cells.", "known_error": "In our tests, mostly on vacancies, H and main-group guests in oxides and nitrides, a site's thermodynamic level in HSE06 moved by 0.05 eV in VASP at the same structures (root mean square), by 0.2 in a cell four times as large, and by 0.2 with 60% more starts, which moved a mean of six sites by 0.1. Most hardly moved, and a few by 1 eV or more. Those starts moved HSE06's vertical levels by 0.4 eV, and formation energies in both HSE06 and r²SCAN by 0.2, apart from two sites in Si₃N₄. Where we compared them, HSE06's gaps of such cells lay from about 1.5 eV under measured ones (SiO₂ and AlN) to about 1 over (Nb₂O₅), so whether a level near an edge is in a real film's gap isn't settled.", "check_against_measurements": "In HSE06, eleven vertical levels in amorphous oxides were 0.9 eV from measured absorption, photoemission and detrapping energies (root mean square), which misses our bar of 0.6, though an absorption also has the attraction that these leave out. The error in a change was 1.2 eV, against 2.1 for predicting none. HSE06's thermodynamic levels in two silicate glasses failed against redox potentials in melts: under 80% of pairs were in order, and changes were worse than predicting none. A melt compensates each charge and these cells don't, and the errors follow the defect's charge, by about 1 eV for each unit.", "definitions": "A level is the Fermi level at which two relaxed charges are equal in energy, whatever barrier lies between them. A vertical level keeps the atoms of its first charge, and has no attraction between electron and hole. Each method's edges are its own highest filled and lowest empty levels of the same cell with nothing added. They can be tail states, and they and the film's own traps can lie on the miscoordinated atoms that a fast quench leaves. U is the level at which a charge gains an electron less that at which it loses one. It is given only at sites where every carrier is on or beside the defect, and the spin on the V changes in both steps with no bond between anions made or broken, so its mean needn't be the difference of the mean levels. A carrier counts as spread if under about half of it lies in a sphere of 15 atoms' volume. So small a cell can't hold a shallow, hydrogen-like state. A state with no unpaired electron is spin-restricted. Each method has its own state of each charge, which is the lowest that it found, except that one with a spread carrier has to be 0.7 eV lower to count, and one with a carrier trapped elsewhere 0.5 eV. Charges that weren't tried can be lower, as the film itself can trap further carriers. A bond is any contact within 0.45 Å of the covalent radii's sum that no third atom bridges at over 80°. Formation energies have the Fermi level at the method's own valence edge, and exchange atoms with bcc V and bcc Ta. They leave out what the glass itself gained, where undoing the defect shows a gain. If the V held all the change, its formal valence would be the charge plus 5. An atom's spin or share is that in its Voronoi cell.", "charges_tried": ["+1", "0", "−1", "−2", "−3"], "site": "6 of 6", "place_angstrom": [3.81, 2.0, 9.96], "bonds_of_the_Ta_that_was_there_in_r2scan": "O at 1.90, O at 1.95, O at 1.96, O at 1.96, O at 2.07, O at 2.08 Å", "the_host_cells_atoms_by_number_of_bonds_in_r2scan": {"O": {"2": 54, "3": 21}, "Ta": {"4": 1, "5": 9, "6": 18, "7": 2}}, "structure_before_relaxing_made_from_the_r2scan_host": {"lattice_angstrom": [[11.771, -0.259, -0.158], [-0.258, 11.714, 0.072], [-0.147, 0.063, 10.835]], "positions_angstrom": {"O1": [6.88, 5.65, 2.78], "O2": [3.8, 0.93, 8.19], "O3": [10.75, 1.14, 3.87], "O4": [6.19, 8.53, 7.12], "O5": [8.62, 11.17, 3.33], "O6": [0.07, 5.25, 7.31], "O7": [11.25, 5.93, 4.68], "O8": [5.7, 2.17, 9.89], "O9": [7.59, 6.25, 7.73], "O10": [4.79, 5.9, 7.98], "O11": [0.36, 3.97, 9.86], "O12": [8.88, 4.71, 0.42], "O13": [8.34, 9.63, 6.53], "O14": [4.68, 4.22, 3.54], "O15": [10.03, 8.7, 3.91], "O16": [6.92, 3.32, 1.42], "O17": [3.72, 3.0, 0.75], "O18": [0.02, 7.33, 10.18], "O19": [7.99, 8.76, 2.0], "O20": [2.47, 4.02, 6.28], "O21": [2.38, 10.32, 9.46], "O22": [5.54, 10.63, 3.24], "O23": [1.29, 1.76, 7.26], "O24": [2.24, 11.01, 6.67], "O25": [1.93, 5.25, 3.95], "O26": [4.18, 1.75, 5.39], "O27": [5.2, 10.63, 8.81], "O28": [0.22, 9.36, 5.98], "O29": [8.71, 3.28, 3.51], "O30": [5.91, 9.42, 0.52], "O31": [2.63, 3.12, 8.89], "O32": [11.24, 0.87, 9.79], "O33": [4.19, 6.58, 5.5], "O34": [7.0, 7.18, 4.82], "O35": [10.67, 11.43, 1.7], "O36": [6.95, 1.12, 4.34], "O37": [3.32, 9.97, 1.47], "O38": [2.08, 2.46, 3.25], "O39": [4.24, 0.28, 0.14], "O40": [1.94, 1.11, 10.06], "O41": [7.75, 3.27, 7.35], "O42": [1.88, 0.48, 1.67], "O43": [-0.07, 3.37, 5.35], "O44": [5.27, 11.01, 6.23], "O45": [9.28, 1.61, 5.73], "O46": [8.77, 1.92, 9.84], "O47": [9.37, 9.86, 0.3], "O48": [9.12, 7.62, 10.1], "O49": [10.74, 8.2, 1.55], "O50": [4.25, 6.86, 3.08], "O51": [7.81, 0.35, 7.66], "O52": [9.7, 5.87, 2.59], "O53": [6.9, 6.97, 10.6], "O54": [10.74, 9.3, 8.57], "O55": [1.86, 6.74, 6.01], "O56": [1.03, 7.52, 3.08], "O57": [8.87, 1.57, 1.63], "O58": [0.51, 10.06, 0.28], "O59": [6.21, 4.84, 5.71], "O60": [0.43, 10.75, 3.52], "O61": [9.99, 5.4, 8.98], "O62": [2.64, 8.86, 4.65], "O63": [4.86, 3.24, 7.58], "O64": [4.79, 1.31, 2.74], "O65": [1.16, 0.84, 4.98], "O66": [9.68, 7.58, 6.49], "O67": [11.65, 2.16, 1.5], "O68": [6.76, 0.35, 0.83], "O69": [10.55, 11.29, 6.5], "O70": [6.91, 4.48, 9.39], "O71": [3.49, 8.67, 7.61], "O72": [2.02, 6.32, 8.67], "O73": [3.15, 11.3, 4.21], "O74": [10.78, 2.15, 7.67], "O75": [7.52, 9.66, 9.23], "Ta76": [7.51, 8.73, 10.9], "Ta77": [8.28, 4.61, 2.24], "Ta78": [7.33, 2.0, 0.21], "Ta79": [5.55, 5.86, 4.2], "Ta80": [9.51, 9.79, 2.37], "Ta81": [8.82, 1.89, 7.7], "Ta82": [6.67, 10.31, 7.66], "Ta83": [0.74, 2.27, 9.05], "Ta84": [7.74, 7.66, 6.42], "Ta85": [3.79, 2.84, 2.63], "Ta86": [1.61, 10.39, 4.97], "Ta87": [8.26, 5.8, 9.72], "Ta88": [5.14, 0.19, 4.53], "Ta89": [2.67, 7.04, 4.08], "Ta90": [10.46, 1.18, 0.57], "Ta91": [0.7, 1.01, 3.05], "Ta92": [11.39, 1.3, 5.82], "Ta93": [3.27, 2.45, 6.86], "Ta94": [0.82, 4.99, 5.5], "Ta95": [3.26, 6.86, 7.36], "Ta96": [0.15, 5.69, 9.08], "Ta97": [8.71, 1.35, 3.82], "Ta98": [3.45, 10.6, 8.03], "Ta99": [10.39, 9.36, 6.75], "Ta100": [5.1, 10.8, 1.44], "Ta101": [10.8, 8.6, 10.43], "Ta102": [10.94, 7.14, 3.25], "Ta103": [6.14, 4.61, 7.6], "Ta104": [2.13, 10.98, 0.42], "V105": [3.81, 2.0, 9.96]}}, "gap_in_hse06_ev": 4.88, "gap_in_r2scan_ev": 3.79, "levels": [{"charges": "+1/0", "above_valence_edge_in_hse06_ev": 1.2, "below_conduction_edge_in_hse06_ev": 3.68, "above_valence_edge_in_r2scan_ev": 0.51, "notes_on_hse06": ["Here a carrier lies mainly on the film's atoms beyond the defect's first neighbours at charge +1, in a trap that the film has anyway or that the defect made."]}, {"charges": "0/−1", "above_valence_edge_in_hse06_ev": 2.54, "below_conduction_edge_in_hse06_ev": 2.34, "above_valence_edge_in_r2scan_ev": 2.32}, {"charges": "−1/−2", "above_valence_edge_in_hse06_ev": 3.22, "below_conduction_edge_in_hse06_ev": 1.66, "above_valence_edge_in_r2scan_ev": 2.82}, {"charges": "−2/−3", "above_valence_edge_in_hse06_ev": 4.88, "below_conduction_edge_in_hse06_ev": 0.0, "above_valence_edge_in_r2scan_ev": 3.97, "notes_on_hse06": ["Here it lies above the conduction edge, so charge −3 is at best metastable."]}], "vertical_levels": [{"from_charge": "0", "to_charge": "−1", "above_valence_edge_in_hse06_ev": 3.95, "below_conduction_edge_in_hse06_ev": 0.93}, {"from_charge": "−1", "to_charge": "0", "above_valence_edge_in_hse06_ev": 1.16, "below_conduction_edge_in_hse06_ev": 3.72}, {"from_charge": "−1", "to_charge": "−2", "above_valence_edge_in_hse06_ev": 4.31, "below_conduction_edge_in_hse06_ev": 0.57}, {"from_charge": "−2", "to_charge": "−1", "above_valence_edge_in_hse06_ev": 2.17, "below_conduction_edge_in_hse06_ev": 2.71}, {"from_charge": "−3", "to_charge": "−2", "above_valence_edge_in_hse06_ev": 3.92, "below_conduction_edge_in_hse06_ev": 0.96}], "u_by_charge_in_hse06_ev": {"−1": 0.67, "−2": 1.66}, "states_in_hse06": [{"charge": "+1", "unpaired_electrons": 1, "carriers": "some trapped elsewhere in the film", "lowest_of_the_charges_tried_at_fermi_levels": "below 1.20 eV", "formation_energy_in_r2scan_ev": 1.54, "correction_included_in_hse06_ev": -0.06, "bonds_of_the_added_V": "O at 1.67, O at 1.70, O at 1.79, O at 1.87, O at 2.03 Å", "atoms_with_most_spin": [{"atom": "O56", "spin": 0.73, "from_the_added_atom_angstrom": 6.3, "bonds": "Ta at 2.06, Ta at 2.08 Å"}, {"atom": "O25", "spin": 0.23, "from_the_added_atom_angstrom": 5.7, "bonds": "Ta at 1.92, Ta at 2.01 Å"}], "other_minima": [{"uncorrected_energy_over_this_in_hse06_ev": 0.43, "unpaired_electrons": 1}], "unpaired_electrons_tried_in_either_method": [1], "starts": {"HSE06": 3, "r²SCAN": 9}, "largest_force_ev_per_angstrom": 0.02, "relaxed_positions_of_atoms_that_moved_over_0.15_angstrom": {"O1": [7.01, 5.64, 2.98], "O2": [3.8, 0.8, 7.54], "O4": [6.25, 8.39, 7.31], "O6": [-0.08, 5.49, 7.3], "O8": [5.3, 2.59, 10.02], "O9": [7.67, 6.22, 8.08], "O11": [0.54, 3.98, 9.72], "O12": [8.68, 4.3, 0.44], "O14": [4.75, 4.33, 3.77], "O15": [10.03, 8.47, 3.81], "O16": [6.65, 3.43, 1.61], "O17": [3.61, 3.04, 1.03], "O19": [8.26, 8.75, 2.06], "O21": [2.53, 10.56, 9.35], "O24": [2.06, 10.55, 6.6], "O26": [4.06, 1.94, 5.04], "O28": [0.02, 9.26, 5.85], "O29": [8.6, 3.3, 3.78], "O30": [6.26, 9.78, 0.6], "O31": [2.89, 2.99, 8.88], "O32": [11.23, 1.06, 9.84], "O34": [6.79, 7.61, 4.67], "O35": [10.59, 11.69, 1.57], "O37": [3.59, 10.16, 1.24], "O39": [4.23, 0.58, 0.13], "O40": [1.96, 1.25, 10.18], "O42": [1.81, 0.27, 1.8], "O44": [5.2, 10.87, 6.17], "O47": [9.58, 9.81, 0.36], "O48": [9.24, 7.54, 10.29], "O49": [11.09, 8.2, 1.54], "O52": [9.65, 5.75, 2.35], "O53": [7.02, 6.95, 10.86], "O54": [10.67, 9.17, 8.5], "O56": [1.08, 6.94, 2.79], "O57": [8.82, 1.91, 1.67], "O58": [0.67, 10.09, 0.09], "O59": [6.63, 5.55, 5.96], "O60": [-0.12, 10.76, 3.5], "O61": [10.05, 5.3, 9.28], "O62": [2.12, 8.82, 4.16], "O63": [5.06, 3.32, 7.19], "O65": [1.12, 0.73, 4.88], "O66": [9.49, 7.47, 6.43], "O67": [11.65, 2.34, 1.51], "O68": [6.75, 0.82, 0.57], "O70": [6.92, 4.33, 9.5], "O73": [3.09, 11.15, 4.3], "O75": [7.68, 9.61, 9.29], "Ta76": [7.67, 8.73, 11.08], "Ta77": [8.21, 4.41, 2.36], "Ta78": [7.22, 2.58, 0.07], "Ta79": [5.61, 6.12, 4.2], "Ta80": [9.82, 9.89, 2.42], "Ta82": [6.78, 10.21, 7.81], "Ta84": [7.58, 7.48, 6.38], "Ta85": [3.85, 2.78, 3.16], "Ta86": [1.34, 10.38, 4.89], "Ta87": [8.33, 5.81, 9.88], "Ta90": [10.36, 1.48, 0.55], "Ta91": [0.6, 1.12, 2.94], "Ta98": [3.52, 10.61, 7.83], "Ta99": [10.25, 9.26, 6.69], "Ta100": [5.28, 11.16, 1.36], "Ta102": [10.85, 6.96, 3.06], "Ta103": [6.28, 4.68, 7.68], "Ta104": [2.25, 11.1, 0.32], "V105": [3.68, 2.3, 10.42]}}, {"charge": "0", "unpaired_electrons": 0, "lowest_of_the_charges_tried_at_fermi_levels": "above 1.20 eV and below 2.54 eV", "formation_energy_in_r2scan_ev": 2.05, "bonds_of_the_added_V": "O at 1.67, O at 1.69, O at 1.80, O at 1.84, O at 2.04 Å", "other_minima": [{"uncorrected_energy_over_this_in_hse06_ev": 0.15, "unpaired_electrons": 0}], "unpaired_electrons_tried_in_either_method": [0], "starts": {"HSE06": 2, "r²SCAN": 8}, "largest_force_ev_per_angstrom": 0.04, "relaxed_positions_of_atoms_that_moved_over_0.15_angstrom": {"O1": [7.04, 5.69, 3.03], "O2": [3.81, 0.82, 7.61], "O4": [6.22, 8.41, 7.31], "O6": [-0.09, 5.51, 7.31], "O7": [11.25, 5.85, 4.54], "O8": [5.3, 2.62, 10.08], "O9": [7.66, 6.25, 8.1], "O11": [0.53, 3.99, 9.72], "O12": [8.68, 4.31, 0.45], "O14": [4.79, 4.34, 3.78], "O15": [10.07, 8.49, 3.8], "O16": [6.7, 3.45, 1.64], "O17": [3.58, 3.07, 1.07], "O19": [8.22, 8.8, 2.06], "O20": [2.39, 4.1, 6.49], "O21": [2.54, 10.53, 9.39], "O22": [5.57, 10.77, 3.17], "O24": [1.99, 10.66, 6.67], "O25": [1.99, 5.16, 4.1], "O26": [4.04, 1.99, 5.08], "O28": [0.02, 9.25, 5.87], "O29": [8.66, 3.32, 3.73], "O30": [6.22, 9.79, 0.58], "O31": [2.89, 3.0, 8.94], "O32": [11.23, 1.04, 9.84], "O34": [6.74, 7.65, 4.68], "O35": [10.61, 11.65, 1.6], "O37": [3.57, 10.17, 1.26], "O39": [4.22, 0.59, 0.16], "O40": [1.96, 1.25, 10.2], "O42": [1.82, 0.28, 1.81], "O47": [9.51, 9.87, 0.33], "O48": [9.2, 7.58, 10.24], "O49": [10.96, 8.26, 1.49], "O52": [9.75, 5.76, 2.3], "O53": [7.02, 6.96, 10.89], "O54": [10.62, 9.22, 8.48], "O56": [1.07, 7.2, 2.88], "O57": [8.81, 1.83, 1.67], "O58": [0.64, 10.12, 0.08], "O59": [6.63, 5.57, 5.97], "O60": [-0.05, 10.75, 3.53], "O61": [10.05, 5.33, 9.3], "O62": [2.31, 8.86, 4.41], "O63": [5.07, 3.33, 7.23], "O66": [9.45, 7.49, 6.41], "O68": [6.73, 0.83, 0.6], "O70": [6.92, 4.35, 9.52], "O73": [3.09, 11.22, 4.34], "Ta76": [7.65, 8.76, 11.06], "Ta77": [8.26, 4.5, 2.38], "Ta78": [7.23, 2.6, 0.1], "Ta79": [5.56, 6.14, 4.2], "Ta80": [9.8, 9.87, 2.41], "Ta82": [6.75, 10.24, 7.78], "Ta84": [7.54, 7.49, 6.37], "Ta85": [3.82, 2.81, 3.19], "Ta86": [1.35, 10.37, 4.94], "Ta87": [8.32, 5.83, 9.89], "Ta90": [10.35, 1.44, 0.56], "Ta93": [3.39, 2.55, 6.92], "Ta98": [3.49, 10.63, 7.85], "Ta99": [10.22, 9.28, 6.67], "Ta100": [5.27, 11.17, 1.36], "Ta102": [10.96, 6.99, 3.06], "Ta103": [6.27, 4.71, 7.69], "Ta104": [2.24, 11.1, 0.34], "V105": [3.67, 2.32, 10.46]}}, {"charge": "−1", "unpaired_electrons": 1, "carriers": "on or beside the defect", "lowest_of_the_charges_tried_at_fermi_levels": "above 2.54 eV and below 3.22 eV", "formation_energy_in_r2scan_ev": 4.37, "correction_included_in_hse06_ev": 0.17, "bonds_of_the_added_V": "O at 1.80, O at 1.82, O at 1.92, O at 1.95, O at 2.03, O at 2.10 Å", "atoms_with_most_spin": [{"atom": "V105", "spin": 0.95}], "other_minima": [{"uncorrected_energy_over_this_in_hse06_ev": 0.06, "unpaired_electrons": 1}], "unpaired_electrons_tried_in_either_method": [1], "starts": {"HSE06": 2, "r²SCAN": 8}, "largest_force_ev_per_angstrom": 0.041, "relaxed_positions_of_atoms_that_moved_over_0.15_angstrom": {"O8": [5.51, 2.21, 9.98], "O44": [5.4, 11.01, 6.14], "O64": [4.76, 1.44, 2.84]}}, {"charge": "−2", "unpaired_electrons": 2, "carriers": "on or beside the defect", "lowest_of_the_charges_tried_at_fermi_levels": "above 3.22 eV", "formation_energy_in_r2scan_ev": 7.19, "correction_included_in_hse06_ev": 0.46, "bonds_of_the_added_V": "O at 1.91, O at 1.95, O at 1.99, O at 2.03, O at 2.03, O at 2.14 Å", "atoms_with_most_spin": [{"atom": "V105", "spin": 1.82}], "unpaired_electrons_tried_in_either_method": [0, 2], "starts": {"HSE06": 1, "r²SCAN": 12}, "largest_force_ev_per_angstrom": 0.037, "relaxed_positions_of_atoms_that_moved_over_0.15_angstrom": {"O64": [4.77, 1.44, 2.87]}}, {"charge": "−3", "unpaired_electrons": 3, "carriers": "on or beside the defect", "formation_energy_in_r2scan_ev": 11.16, "correction_included_in_hse06_ev": 0.9, "bonds_of_the_added_V": "O at 2.01, O at 2.06, O at 2.08, O at 2.08, O at 2.13, O at 2.20 Å", "atoms_with_most_spin": [{"atom": "V105", "spin": 2.57}], "other_minima": [{"uncorrected_energy_over_this_in_hse06_ev": 0.03, "unpaired_electrons": 1, "carriers": "some trapped elsewhere in the film"}], "unpaired_electrons_tried_in_either_method": [1, 3], "starts": {"HSE06": 2, "r²SCAN": 12}, "largest_force_ev_per_angstrom": 0.018, "relaxed_positions_of_atoms_that_moved_over_0.15_angstrom": {"O17": [3.64, 3.1, 0.95], "O24": [2.14, 10.86, 6.69], "O39": [4.26, 0.18, 0.28], "O64": [4.78, 1.46, 2.9], "Ta85": [3.7, 2.93, 2.71], "Ta93": [3.3, 2.48, 7.03]}}]}